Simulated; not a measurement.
{"fragment": "HI", "formula": "HI", "covered_by": "I*, 9 in the cell, or 6.7 a nm²", "face": "Mo₃Si(110)", "about": "Part of a network of reactions for the thermal atomic layer deposition of Mo3Si on itself. The slab was cut from the crystal at rev-vdW-DF2's lattice (a = 4.891 Å), and is 6.7 Å thick, with its lowest 44% of atoms held and Si outermost. In rev-vdW-DF2 it had the lowest surface energy of 15 endings of 5 low-index faces that aren't polar, each in its smallest cell, at chemical potentials midway between those of the film's equilibria with its two neighbouring solids. In rev-vdW-DF2's tests of this slab with Cl, CO and an adatom, a finer k-mesh than the energies' moved an energy of adsorption by up to 0.008 eV (0.5%), a wider cell (where the site was the same) by 0.005 eV (0.3%), and more held layers by 0.05 eV (3.1%), where the percentages are of those energies' mean size.", "method": "Plane-wave PAW DFT in our DFT code. rev-vdW-DF2 made the structures and vibrations, from starts that learned potentials proposed, and r²SCAN+rVV10, optB88-vdW and RPBE are single points on those structures. optB88-vdW is close kin to rev-vdW-DF2, so their agreement shows little. RPBE has no dispersion, so it binds large fragments too weakly, to the slab and to each other. A star marks what is adsorbed. Energies are electronic, with no zero-point energy unless they say so. PET-MAD ran with D3 dispersion. The slab is Mo48Si24, with its lowest 32 atoms held, in a cell of 1.35 nm² by 25 Å, with a dipole correction. Its k-mesh is 2×2 shifted for structures and 3×3 shifted for energies, which are extrapolated from a Gaussian smearing of 0.2 eV. Each energy had a search for lower electronic states. rev-vdW-DF2's also tested for a magnet, and the other methods have spin only where it found one. In a bond or a structure the slab's atoms are marked (s) and the layer's (l), and z is from the slab's highest atom under the layer alone. Atoms count as bonded within 1.22 times the sum of their covalent radii plus 0.1 Å, and hollows of different stacking aren't told apart. Wavenumbers are with the slab held still, so by the reduced mass the stretch of a bond to one of its atoms is too low, by up to about half where that atom is much the lighter. The layer is held still too, so the stretch of a heavy atom's bond to one of its light atoms can be several times too low. The layer's copies are spectators, and whatever the equation names is added to them. Every structure has that same count, which stay whole on the slab but are arranged anew, and its energy is taken against the layer alone, as its own search arranged it, which needn't be the lowest way. What is added can squeeze the spectators into the rest of a small cell, which can cost more than on a wide face at this coverage. Only a metal atom that is added, bare or in a complex, may bond to spectators, and not if one of its ligands is their like. Any other bond to one counts as another species, and so as another step. Whether such a layer would form, or last at a process's temperature, isn't tested here.", "the_layer_alone_in_rev-vdW-DF2": {"copies_by_their_bonds": {"I to 1 Mo and 1 Si": 7, "I to 1 Mo": 1, "I to 1 Si": 1}}, "known_errors": ["Against 9 binding energies of H, O and small molecules on Ru, Rh and Ir, derived from measurements, the mean absolute error was 0.33 eV (29% of the mean size) in rev-vdW-DF2, 0.49 (43%) in r²SCAN+rVV10, 0.33 (29%) in optB88-vdW and 0.29 (25%) in RPBE. In rev-vdW-DF2, all of them were too strong. RPBE's error is mostly that of NH₃ and two alkanes, which it binds too weakly or not at all. In rev-vdW-DF2, 7 differences between them of over 0.2 eV (0.61 on average) were 25% off, and 100% had the right sign. So rev-vdW-DF2 missed our pass mark (0.2 eV and 25%, with differences under 50% off and 85% right in sign). Trends between faces are barely tested. No measured case had a halogen, a precursor or a large ligand, or was on Mo or a compound.", "That check is of clean faces. Among spectators only two values were checked, water's binding among O on Ru and CO's barrier to burning among O on Rh (with 0.44 of a layer, against the measured 0.5), and the mean absolute error was 0.18 eV (20% of the mean size) in rev-vdW-DF2, 0.33 (37%) in r²SCAN+rVV10, 0.18 (21%) in optB88-vdW and 0.27 (30%) in RPBE. These are too few for a pass.", "A lower arrangement may exist. A fragment that is no step's reactant has seldom had such a start.", "Of 161 random states and tops on covered faces, a search twice as long from another seed found one lower by over 0.1 eV for 29 (18%), by 1.12 eV at most, and only a higher one for 25. It found one for 1 of the 2 that had none.", "In 14 random cases with no spin in the narrower cells, VASP's r²SCAN+rVV10 gave the saddles' heights over their two ends within 0.008 eV of this program's on average (1.0% of their mean size), and 0.04 eV at worst."], "search": "The learned potential PET-MAD relaxed 64 starts, and then 32 changes to the lowest. Some were set aside, as a spectator rose out of contact with the slab (12 starts); it bonded to a spectator (10 starts); it broke up (8 starts); two spectators came within bonding distance (1 start). Another learned potential relaxed the lowest again. DFT relaxed 5 of the proposed structures.", "reaction": "HI(g) → HI*", "its_energy_eV": {"covered": {"rev-vdW-DF2": -0.28, "r²SCAN+rVV10": -0.3, "optB88-vdW": -0.34, "RPBE": 0.05, "range": "0.39 eV, 161% of their mean size (0.06 eV without RPBE)", "signs": "differ, but only by RPBE's"}, "clean": {"rev-vdW-DF2": -0.54, "r²SCAN+rVV10": -0.56, "optB88-vdW": -0.55, "RPBE": -0.03}}, "rise_from_the_clean_face_eV": {"rev-vdW-DF2": 0.26, "r²SCAN+rVV10": 0.26, "optB88-vdW": 0.21, "RPBE": 0.08, "range": "0.18 eV, 89% of their mean size (0.05 eV without RPBE)", "signs": "agree"}, "in_rev-vdW-DF2": {"bonded": "it lies clear of the slab", "bonded_on_the_clean_face": "I to 1 Mo", "bonds_to_the_slab_Å": "none, and the nearest contact is 4.59 Å", "own_bonds_Å": {"I1–H2": 1.66}, "bader_charge_e": -0.05, "bader_charges_e": {"I1": -0.03, "H2": -0.02}, "work_function_eV": {"the_layer_alone": 4.97, "with_it": 5.17}, "wavenumbers_cm-1": "18 24 35 299 335 1880", "to_the_nearest_spectators_Å": ["H2–I(l) 2.56", "I1–I(l) 3.99", "I1–I(l) 4.19"], "structure_Å": "I1 0.00 0.00 5.09; H2 0.38 1.30 4.13; I(l) 0.75 3.44 2.77; I(l) -2.18 1.05 1.92; I(l) 1.90 -1.94 1.90"}, "notes": ["HI* is bound differently on the clean face (I to 1 Mo), so the two faces' values are of unlike states."], "doubts": ["Some of these results are doubtful; see the notes after them."], "notes_on_the_results": {"doubts": ["In rev-vdW-DF2 1 of 4 starts of HI* on the clean face didn't stay as they were. The lowest of those became H* + I*, 0.94 eV below the given state, which may be short-lived."]}, "run_times": ["a search for a fragment's layers with the learned potential PET-MAD (84 atoms): 1,198 s on 16 vCPUs (AMD EPYC).", "anneals by molecular dynamics, and relaxations with a learned potential, and not DFT (81 atoms): 72 s on one shared H100.", "relaxations with a learned potential, and not DFT, 2 runs (81 to 83 atoms): 2 s each on one shared H100.", "rev-vdW-DF2 relaxation of a slab in our DFT code, 9 runs (81 to 83 atoms): 71 to 153 s each on 16 vCPUs (AMD EPYC, Intel Xeon).", "rev-vdW-DF2 single point on a slab in our DFT code, with a search for lower electronic states, 4 runs (81 to 83 atoms): 102 to 657 s each on 16 vCPUs (AMD EPYC, Intel Xeon).", "a search for a fragment's poses with the learned potential PET-MAD (74 atoms): 96 s on 16 vCPUs (AMD EPYC).", "a search for a fragment's poses among spectators with the learned potential PET-MAD (83 atoms): 285 s on 16 vCPUs (AMD EPYC).", "r²SCAN+rVV10 single point on a slab in our DFT code, with a search for lower electronic states, 2 runs (81 to 83 atoms): 185 to 507 s each on 16 vCPUs (AMD EPYC, Intel Xeon).", "optB88-vdW single point on a slab in our DFT code, with a search for lower electronic states, 2 runs (81 to 83 atoms): 90 to 137 s each on 16 vCPUs (Intel Xeon).", "RPBE single point on a slab in our DFT code, with a search for lower electronic states, 2 runs (81 to 83 atoms): 68 to 78 s each on 16 vCPUs (Intel Xeon).", "rev-vdW-DF2 force constants of an adsorbate by finite differences in our DFT code (83 atoms): 216 s on 16 vCPUs (AMD EPYC)."]}